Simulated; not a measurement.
{"formula": "SrCaBiI", "space_group": "R-3m", "property": "relaxed structure and formation energy", "method": {"name": "r²SCAN+rVV10", "program": "dft", "known_error": "On layered crystals in our tests, it missed measured formation enthalpies by 0.08 eV per atom and volumes by 1.9% on average. Its competing phases and elements may have used any of our builds. Put on one zero, their energies agreed within 0.13 meV per atom in nine of ten, but about one magnetic run in fifty ended in another state."}, "notes": ["The values with spin–orbit coupling rest on a further run, with no atom moved. All the others leave it out. In our tests on four compounds of Pb, formation energies lay 0.12 eV per atom below measured enthalpies on average without the coupling, and 0.03 below with it.", "The hull is built from a list of measured and predicted phases of these elements, in the same method. Most of those were relaxed by a learned potential and then loosely by DFT, which in a few left the potential's cell as it was.", "Without spin–orbit coupling, which lowers free atoms of Tl, Pb, Bi and Po, the cohesive energy is too high.", "Our list of phases has no other structure of this formula, so none was compared.", "Without spin–orbit coupling, the gap in r²SCAN+rVV10 of a compound of Pb, Bi or Po can be far wider than the real one, as it is in PbTe and Bi₂Te₃.", "With spin–orbit coupling a gap in r²SCAN+rVV10 is usually too narrow, so it needn't be nearer the real one than the gap without."], "structure": {"cell": {"a": 5.126, "c": 42.659}, "sites": [["Sr", "6c", 0, 0, 0.0965], ["Ca", "6c", 0, 0, 0.306], ["Bi", "6c", 0, 0, 0.3837], ["I", "6c", 0, 0, 0.2013]], "relaxed_in": "r²SCAN+rVV10", "before_relaxation": {"source": "a calculated one from the Alexandria database", "space_group": "R-3m", "cell": {"a": 5.142, "c": 45.55}, "sites": [["Sr", "6c", 0, 0, 0.0925], ["Ca", "6c", 0, 0, 0.3077], ["Bi", "6c", 0, 0, 0.3818], ["I", "6c", 0, 0, 0.2063]]}}, "values": {"formation_energy_eV_per_atom": -1.39, "energy_above_hull_meV_per_atom": 48, "cohesive_energy_eV_per_atom": 3.43, "band_gap_eV": 2.16, "gap_is_direct": false, "least_direct_gap_eV": 2.34, "density_g_per_cm3": 4.76, "volume_Å3_per_atom": 40.45, "magnetic_order": "none", "formation_energy_with_spin_orbit_eV_per_atom": -1.368, "band_gap_with_spin_orbit_eV": 1.71, "least_direct_gap_with_spin_orbit_eV": 1.99, "dimensions_of_bonding": 2, "is_polar": false, "nearest_neighbours_Å": {"Ca–Bi": 3.12, "Sr–I": 3.33}, "neighbours": {"Sr": "3 I at 3.33 Å and 3 Bi at 3.55 Å", "Ca": "4 Bi (3 at 3.12 and 1 at 3.31 Å) and 3 Ca at 3.77 Å", "Bi": "4 Ca (3 at 3.12 and 1 at 3.31 Å) and 3 Sr at 3.55 Å", "I": "3 Sr at 3.33 Å [ISr₃ trigonal pyramid]"}, "lowest_mixture_of_other_formulas": [{"formula": "Ca8Bi5I", "space_group": "I-4", "share_of_atoms": 0.438, "formation_energy_eV_per_atom": -1.169, "structure_is_from": "Alexandria"}, {"formula": "Sr3BiI3", "space_group": "Pm-3m", "share_of_atoms": 0.438, "formation_energy_eV_per_atom": -1.695, "structure_is_from": "Alexandria"}, {"formula": "Sr2BiI", "space_group": "C2/c", "share_of_atoms": 0.125, "formation_energy_eV_per_atom": -1.484, "structure_is_from": "Alexandria"}], "energy_above_that_mixture_meV_per_atom": 48}, "notes_on_the_results": {"notes": ["DFT reaches this structure both by itself and after a learned potential has taken the relaxation's first steps. No distortion of lower symmetry was looked for, except any that an order of spins or orbitals brings, so the crystal may be unstable against one.", "Through its 3 I, Sr shares corners with 6 Sr (Sr–I–Sr 101°). That count leaves out Ca and Bi.", "The strongest bonds, judged by their lengths, form layers, and the shortest contact between those is I–I at 4.18 Å.", "The formation energy is relative to fcc Sr (ferromagnetic in r²SCAN+rVV10, unlike the real metal; the moments lower that metal by about 8 meV per Sr atom), fcc Ca, rhombohedral Bi and solid I₂.", "No moments survive from a start with parallel spins.", "The band gap is indirect, from the zone-boundary point k = (0, 0, 1.5) to the zone-boundary point k = (0, 0.5, 1). The least direct gap lies at the zone-boundary point k = (0, 0.5, 1). Here k is in the reciprocal axes of the conventional cell."]}, "run_times": {"relaxation_and_ground_state": ["The learned potential PET-MAD, first guess at the structure, which DFT may not use (8 atoms): 12 s on 4 vCPUs (Intel Xeon).", "r²SCAN+rVV10 single point, 3 runs (8 atoms): from 7 s (25 k-points) to 16 s (49 k-points, spin-polarised) on 4 vCPUs (Intel Xeon), summing to 35 s.", "r²SCAN+rVV10 relaxation, 3 runs (8 atoms): from 9 s (25 k-points, 2 steps) to 24 s (49 k-points, 7 steps) on 4 vCPUs (Intel Xeon), summing to 48 s.", "r²SCAN+rVV10 relaxation (8 atoms, 128 k-points, 2 steps): 8 s on 16 vCPUs (Intel Xeon).", "r²SCAN+rVV10 single point with band energies, 2 runs (8 atoms, 49 k-points): 18 s (bands at 35 k-points) and 21 s (bands at 39 k-points) on 4 vCPUs (Intel Xeon).", "r²SCAN+rVV10+SOC single point with band energies, 2 runs (8 atoms, 25 k-points): 5 s (bands at 8 k-points) and 18 s (with a search for the band edges over many further k-points) on 16 vCPUs (Intel Xeon).", "Together these used 17 vCPU-minutes."]}}